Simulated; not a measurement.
{"formula": "GaAl3O6", "space_group": "R-3", "property": "orbital make-up of the electronic states", "method": {"name": "r²SCAN, with Löwdin's projections of the states", "program": "our DFT code", "known_error": "In our tests on 61 crystals, our DFT code and VASP agreed within 0.05 eV on a centre and 1 point on a share nine times in ten, but another choice of orbitals often changes a share by 10 to 60% of itself, and typically moves a centre by 0.1 eV, or by 0.3 for an early metal's d and 0.7 for a metal's p."}, "notes": ["Our DFT code projects the states on free atoms' orbitals, made orthogonal by Löwdin's method, and our own script averages over energy, so counts and shares are approximate.", "A shell's centre is the mean energy of the middle 80% of its filled states, over all its element's atoms, and its marks are the means around their 10% and 90% points. Its count includes its share of the bonds, so a formally empty shell has one too.", "What a shell has below the lowest energy that is counted, as in the 2s bands of N, O and F, is left out, so its count can be short.", "Energies are from the valence-band top, and states are counted down to −12 eV, or −17 for Ga 4s. A shell may have gaps between its marks, so its centre is a mean and needn't be a level. Weight in a distant band can pull a mark far out, and the centre too.", "The shares of the highest filled and the lowest empty state are means over any states that are degenerate with them. Those within 0.3 eV can differ, since a flatter band nearby can outweigh that state.", "The remaining notes are on the crystal's structure and ground state.", "The gap in r²SCAN is typically 20 to 30% too narrow, by our tests."], "caution": "Some of these results are doubtful; see the notes after them.", "structure": {"cell": {"a": 4.816, "c": 26.233}, "sites": [["Ga", "6c", 0, 0, 0.0722], ["Al", "6c", 0, 0, 0.1751], ["Al", "6c", 0, 0, 0.3246], ["Al", "6c", 0, 0, 0.4272], ["O", "18f", 0.0011, 0.3114, 0.1259], ["O", "18f", 0.0115, 0.7051, 0.3746]], "relaxed_in": "r²SCAN", "starting_structure": "an ordered model of a disordered alloy, made by putting other elements into a structure from the Materials Project or the Crystallography Open Database and relaxing it with the learned potential PET-OMat"}, "values": {"filled_shells": {"Ga 4s": {"electrons_per_atom": 0.5, "centre_eV": -5.75, "lower_mark_eV": -6.7, "upper_mark_eV": -2.5}, "Ga 4p": {"electrons_per_atom": 0.8, "centre_eV": -3.71, "lower_mark_eV": -5.7, "upper_mark_eV": -1.3}, "Al 3p": {"electrons_per_atom": 0.7, "centre_eV": -3.62, "lower_mark_eV": -5.8, "upper_mark_eV": -1.4}, "O 2p": {"electrons_per_atom": 5.1, "centre_eV": -2.45, "lower_mark_eV": -5.6, "upper_mark_eV": -0.4}}, "shares_within_0.3_eV_of_the_valence_band_top_percent": {"O 2p": 96, "Al 3p": 1, "the rest": 2}, "shares_within_0.3_eV_of_the_conduction_band_bottom_percent": {"Ga 4s": 28, "O 2p": 8, "Al 3p": 3, "Ga 4p": 1, "the rest": 59}, "shares_of_the_highest_filled_state_percent": {"O 2p": 98, "the rest": 2}, "shares_of_the_lowest_empty_state_percent": {"Ga 4s": 29, "O 2p": 5, "Ga 4p": 1, "the rest": 65}}, "ground_state": {"method": "r²SCAN", "program": "our DFT code", "energy_above_hull_meV_per_atom": 13, "magnetic_order": "none"}, "notes_on_the_results": {"notes": ["The rest of the states lies in shells that aren't named, such as most elements' outer s, or in no orbital, as between the atoms. At the conduction-band bottom it is so large that the named shells are a poor description."]}, "run_times": {"this_property": ["Our DFT code, r²SCAN single point with density of states (20 atoms, 6×6×6 k-mesh, 14×14×14 k-mesh for the density of states): 29 s on 16 vCPUs (AMD EPYC)."]}}